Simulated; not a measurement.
{"formula": "C12H14Fe2N4O4S2", "space_group": "P-1", "property": "magnetic ground state among collinear orders", "method": {"name": "r²SCAN+rVV10", "program": "dft", "known_error": "On insulators without a U in our tests, it told rightly whether a magnet has a net moment or is an antiferromagnet in 124 of 135, missed measured ordered moments by 0.4 μB on average, and gave an order to 9 of 22 that really have none. Its competing phases and elements may have used any of our builds. Put on one zero, their energies agreed within 0.13 meV per atom in nine of ten, but about one magnetic run in fifty ended in another state."}, "notes": ["In a crystal of molecules, the gap in r²SCAN+rVV10 was typically 35 to 45% narrower than by G₀W₀ in our tests."], "values": {"magnetic_order": "none", "kind_of_order_is_decided_in_this_method": true, "net_moment_μB_per_formula_unit": 0.0}, "structure": {"cell": {"a": 8.175, "b": 8.575, "c": 12.99, "alpha": 90.91, "beta": 90.01, "gamma": 117.69}, "sites": [["Fe", "2i", 0.0396, 0.3702, 0.3058], ["Fe", "2i", 0.1483, 0.3003, 0.1366], ["C", "2i", 0.0376, 0.7551, 0.3575], ["C", "2i", 0.0989, 0.2247, 0.008], ["C", "2i", 0.1503, 0.2663, 0.391], ["C", "2i", 0.2239, 0.6229, 0.8857], ["C", "2i", 0.2411, 0.6075, 0.3427], ["C", "2i", 0.2502, 0.169, 0.1749], ["C", "2i", 0.304, 0.8122, 0.9228], ["C", "2i", 0.3124, 0.9367, 0.8393], ["C", "2i", 0.3608, 0.4882, 0.1177], ["C", "2i", 0.3743, 0.8953, 0.3909], ["C", "2i", 0.4657, 0.4238, 0.6512], ["C", "2i", 0.4916, 0.155, 0.611], ["O", "2i", 0.073, 0.1783, 0.9233], ["O", "2i", 0.2839, 0.6785, 0.6006], ["O", "2i", 0.311, 0.0783, 0.1989], ["O", "2i", 0.5001, 0.61, 0.1029], ["N", "2i", 0.1366, 0.6447, 0.6296], ["N", "2i", 0.2149, 0.1981, 0.442], ["N", "2i", 0.2127, 0.7497, 0.3622], ["N", "2i", 0.4254, 0.6697, 0.3591], ["H", "2i", 0.0218, 0.2813, 0.7197], ["H", "2i", 0.058, 0.3324, 0.5861], ["H", "2i", 0.0638, 0.8888, 0.3766], ["H", "2i", 0.2261, 0.8211, 0.989], ["H", "2i", 0.2289, 0.5401, 0.9469], ["H", "2i", 0.3012, 0.6097, 0.8202], ["H", "2i", 0.3641, 0.0708, 0.8699], ["H", "2i", 0.3481, 0.3479, 0.7006], ["H", "2i", 0.3467, 0.0865, 0.5917], ["H", "2i", 0.4055, 0.9407, 0.7779], ["H", "2i", 0.3763, 0.0191, 0.4097], ["H", "2i", 0.4452, 0.8539, 0.9505], ["H", "2i", 0.4148, 0.4354, 0.5757], ["H", "2i", 0.4498, 0.4462, 0.3158], ["S", "2i", 0.019, 0.4811, 0.1551], ["S", "2i", 0.0969, 0.8922, 0.7745]], "relaxed_in": "r²SCAN+rVV10", "starting_structure": "a measured one from the Crystallography Open Database"}, "ground_state": {"method": "r²SCAN+rVV10", "program": "dft", "energy_above_hull_meV_per_atom": 306}, "notes_on_the_results": {"notes": ["Its volume ends 6% smaller than in the measured structure from which it began. The calculation leaves out thermal and zero-point expansion.", "No moments survive from a start with parallel spins."]}}